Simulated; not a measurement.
{"formula": "YSc5N6", "space_group": "C2/m", "property": "point defect", "of": {"defect": "S on N's site", "site": ["N", "4i", 0.2582, 0, 0.7446]}, "method": {"name": "HSE06 supercell at one k-point, with the atoms held where r²SCAN left them after a search in PBEsol, and corrected for its size", "program": "VASP 6.6.1, with our DFT code for the band gap and the permittivities, and pydefect 0.10.1 for the correction"}, "notes": ["Charges from +1 to −1 were calculated, in a supercell of 72 atoms whose images lie 9.7 Å apart. There, at one mean-value k-point, away from Γ, VASP relaxed eleven defect structures with PBEsol, and then, with r²SCAN, the best at each charge that the defect held. A relaxation stops, often at its first step in the second functional, once it is predicted to gain under 4 meV more in the first or 8 meV in the second, and that gain is counted. One that runs out of steps may have up to 50 meV left. The size correction (after Kumagai and Oba) uses a static permittivity of 61 to 68 by axis. Of two sites it is on the one that is lowest at a charge of +1, by 0.04 eV in PBEsol. Its other charges were started only there, and on another site its levels may differ.", "Only the nearest neighbours are listed, so longer bonds may be left out.", "A shallow level's depth isn't the hybrid's own, since the model takes its mass and permittivity from the study in r²SCAN."], "caution": "Some of these results are doubtful; see the notes after them.", "values": {"host_band_gap_eV": 0.95, "stable_charges": [1, 0], "further_charges_may_be_stable": true, "transition_levels": [{"charges": "+1/0", "above_valence_band_eV": 0.95, "below_conduction_band_eV": 0.0, "kind": "shallow donor"}]}, "structure": {"cell": {"a": 5.6, "b": 9.701, "c": 5.595, "beta": 109.46}, "sites": [["Y", "2a", 0, 0, 0], ["Sc", "2d", 0, 0.5, 0.5], ["Sc", "4g", 0, 0.3337, 0], ["Sc", "4h", 0, 0.1689, 0.5], ["N", "4i", 0.2582, 0, 0.7446], ["N", "8j", 0.2434, 0.3284, 0.7453]], "relaxed_in": "r²SCAN", "starting_structure": "a calculated one from the Alexandria database"}, "ground_state": {"method": "r²SCAN", "program": "our DFT code", "energy_above_hull_meV_per_atom": 39, "magnetic_order": "none"}, "notes_on_the_results": {"notes": ["VASP then ran HSE06 on two of the defect's structures and on the perfect cell, with the atoms held. Those are the states that were stable in r²SCAN or might become so, and the hybrid hasn't tested any other charge. The valence-band top is the perfect cell's highest level, moved by r²SCAN's step from its k-point to the true top, and the gap of 1.0 eV is HSE06's by our DFT code.", "As the Fermi level rises through the gap, the defect's charge goes from +1 to 0. (+1/0) is shallow: no deeper state of its electron was found, and a hydrogen-like model with a calculated band mass of 0.25 free-electron masses binds it by under 0.01 eV. No negative state was found to be stable in the gap.", "Counting from the valence-band top, the study from r²SCAN's energies, in the same gap, has (+1/0) shallow, under 0.01 eV from the conduction-band bottom by a hydrogen-like model.", "At a charge of +1, it has 5 Sc at 2.40 to 2.46 Å and 1 Y at 2.52 Å, where N had 5 Sc at 2.22 to 2.31 Å and 1 Y at 2.35 Å.", "In HSE06 some of the charge is in a band at a charge of 0, so that state is left out.", "At a charge of −1 the extra electrons spread widely from each of the search's usual starting structures that settled in PBEsol, whose conduction band lies too low. So four distorted starting structures were relaxed again at a k-point where that band lies 0.75 eV higher. None gave a settled structure with those electrons localised in the gap. A DX centre isn't ruled out.", "These further numbers aren't settled. A state at a charge of 0 isn't counted, since some of the charge is in a band. If it is counted, then by HSE06's own states, at +1 and 0, (+1/0) lies 0.28 eV inside the conduction band. The energy of so spread an electron depends on the cell. At its one k-point, the perfect crystal's lowest empty level lies 0.54 eV above the conduction-band bottom, and the electron gains up to 0.15 eV by exchange with itself.", "The remaining notes are on the crystal's structure and ground state.", "In r²SCAN, a gap as narrow as this crystal's is often half the real one, or less."], "on_the_method": {"known_error": "Twenty donors' levels were 0.13 eV from measured ones on average, but the eight deeper than 0.1 eV were 0.3 off and the worst 1.2."}}, "run_times": {"this_property": ["Our DFT code, r²SCAN single point (12 atoms, 4×4×4 k-mesh): 7 s on 4 vCPUs (Intel Xeon 6975P-C).", "Our DFT code, HSE06 single point with band energies (12 atoms, 5×5×5 k-mesh, bands at 2 k-points): 1.9 min on 16 vCPUs (Intel Xeon).", "Our DFT code, r²SCAN single point with band energies (12 atoms, 135 k-points, bands at 4 k-points): 12 s on 4 vCPUs (Intel Xeon 6975P-C).", "Our DFT code, r²SCAN DFPT Γ-point phonons, permittivity and Born charges with their ground state (12 atoms, 180 k-points, 8×8×8 k-mesh for the density and further k-points of its own for the field's response): 1.9 min on 16 vCPUs (AMD EPYC).", "pydefect, finite-size charge corrections, 11 runs: 1 to 3 s each on 4 vCPUs (AMD EPYC), summing to 22 s.", "Its runs, timed or not, include those on the perfect crystal, and the semilocal search for the defect's structures."]}}